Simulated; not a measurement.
{"formula": "Ni2InSe3", "space_group": "P-3m1", "property": "relaxed structure and formation energy", "method": {"name": "r²SCAN", "program": "dft", "known_error": "On magnetic metals in our tests, it missed measured formation enthalpies by 0.08 eV per atom and volumes by 2% on average. Its competing phases and elements may have used any of our builds. Put on one zero, their energies agreed within 0.13 meV per atom in nine of ten, but about one magnetic run in fifty ended in another state."}, "notes": ["A learned potential took the relaxation's first steps, and DFT finished it. No distortion of lower symmetry was looked for, except any that an order of spins or orbitals brings, so the crystal may be unstable against one.", "The hull is built from a list of measured and predicted phases of these elements, in the same method. Most of those were relaxed by a learned potential and then loosely by DFT, which in a few left the potential's cell as it was.", "In our tests the cohesive energies of 22 transition metals missed by 0.4 eV per atom on average, and a compound carries its elements' errors in proportion.", "The states at the Fermi level are averaged over about 0.1 eV.", "A label such as Ni1 counts that element's sites, in the structure's order.", "Our list of phases has no other structure of this formula, so none was compared.", "Without a U, r²SCAN can turn an insulating sulfide or selenide with moments into a metal, as r²SCAN did GaV₄S₈ in our tests, though most such metals had no gap in HSE06 either.", "r²SCAN can give a metal moments that are too large, or that the real one lacks, and can choose the wrong order."], "caution": "Some of these results are doubtful; see the notes after them.", "structure": {"cell": {"a": 7.129, "c": 5.191}, "sites": [["Ni", "1a", 0, 0, 0], ["Ni", "3e", 0.5, 0, 0], ["In", "2d", "1/3", "2/3", 0.3521], ["Se", "6i", 0.174, 0.826, 0.7669]], "relaxed_in": "r²SCAN", "before_relaxation": {"source": "a calculated one from the Alexandria database", "space_group": "P-3m1", "cell": {"a": 7.172, "c": 5.298}, "sites": [["Ni", "1a", 0, 0, 0], ["Ni", "3e", 0.5, 0, 0], ["In", "2d", "1/3", "2/3", 0.3463], ["Se", "6i", 0.1711, 0.8289, 0.7757]]}}, "values": {"formation_energy_eV_per_atom": -0.41, "energy_above_hull_meV_per_atom": 56, "cohesive_energy_eV_per_atom": 3.62, "band_gap_eV": 0.0, "states_at_fermi_level_per_eV_per_atom": 0.31, "unenhanced_sommerfeld_coefficient_mJ_per_K2_per_mol_of_atoms": 0.73, "density_g_per_cm3": 6.82, "volume_Å3_per_atom": 19.04, "magnetic_order": "antiferromagnetic", "kind_of_order_is_decided_in_this_method": false, "net_moment_μB_per_formula_unit": 0.0, "dimensions_of_bonding": 3, "is_polar": false, "nearest_neighbours_Å": {"Ni–Se": 2.35, "Ni–In": 2.75}, "neighbours": {"Ni1": "6 Se at 2.47 Å [NiSe₆ octahedron, angles 82 to 98°]", "Ni2": "4 Se at 2.35 Å and 2 In at 2.75 Å [NiSe₄ square]", "In": "3 Ni at 2.75 Å and 3 Se at 2.92 Å", "Se": "3 Ni (2 at 2.35 and 1 at 2.47 Å) and 1 In at 2.92 Å"}, "shortest_distances_of_other_pairs_Å": {"Ni–Ni": 3.56}, "lowest_mixture_of_other_formulas": [{"formula": "In2Se3", "space_group": "P6_1", "share_of_atoms": 0.417, "formation_energy_eV_per_atom": -0.692, "structure_is_from": "the Materials Project"}, {"formula": "Ni3Se2", "space_group": "R32", "share_of_atoms": 0.417, "formation_energy_eV_per_atom": -0.289, "structure_is_from": "the Materials Project"}, {"formula": "NiSe", "space_group": "P6_3/mmc", "share_of_atoms": 0.167, "formation_energy_eV_per_atom": -0.348, "structure_is_from": "the Materials Project"}], "energy_above_that_mixture_meV_per_atom": 56}, "notes_on_the_results": {"notes": ["Through its 6 Se, Ni1 shares edges with 6 Ni, and corners with 6 In. Through its 4 Se, Ni2 shares edges with 2 Ni and 2 In, and corners with 4 Ni (Ni–Se–Ni 99°). Through its 3 Se, In shares edges with 3 Ni, and corners with 3 Ni.", "The formation energy is relative to ferromagnetic fcc Ni, tetragonal In and trigonal Se.", "The magnetic order is undecided, since the states that were compared may fill their orbitals differently.", "Against the structure on which the magnetic orders were first compared, the lowest one's relaxation strains the crystal by up to 1.5% and shifts atoms by up to 0.04 Å."]}, "run_times": {"relaxation_and_ground_state": ["The learned potential PET-OMat, first guess at the structure, which DFT may not use (12 atoms): 11 s on 4 vCPUs (AMD EPYC).", "r²SCAN single point, 7 runs (12 atoms): from 10 s (175 k-points, light settings) to 60 s (180 k-points, spin-polarised, light settings) on 4 vCPUs, summing to 4.1 min.", "r²SCAN single point, 13 runs (spin-polarised): from 8 s (24 atoms, 100 k-points, light settings) to 67 s (24 atoms, 240 k-points) on 16 vCPUs, summing to 5.7 min.", "r²SCAN relaxation, 5 runs (spin-polarised): from 14 s (12 atoms, 189 k-points, 6 steps) to 90 s (24 atoms, 80 k-points, 7 steps) on 16 vCPUs, summing to 3.0 min.", "r²SCAN single point with band energies (24 atoms, 240 k-points, bands at 158 k-points, spin-polarised): 2.6 min on 16 vCPUs (AMD EPYC).", "Together these used 3.3 vCPU-hours."]}}